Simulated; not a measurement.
{"series": "Wet etching by H₂O₂, as an oxidant, with 3 further water molecules: SiF₃ bound to a larger piece of Si or SiGe", "what_changes": "the group that leaves", "about": "These values are gathered from the members' own records, and the series may have further members that aren't given here. A pair of members is compared in the methods that have both. The methods disagree on it if two put it in opposite orders, each by more than any stated margin, and it's otherwise too close to tell if one is within that margin. Signs are counted likewise. A percentage is null where the mean size is within the margin. Agreement between methods doesn't show that they're right.", "quantities": [{"quantity": "the free-energy barrier at 25 °C, in kJ/mol, as the largest rise from the separate reactants, their complex or an intermediate", "methods_and_checks": ["Each cluster is a free molecule, whose name gives the bond that breaks after a dash, or as atoms 1 and 2 of its SMILES, and one step's rate isn't a film's etch rate. The functionals' values are def2-TZVPD single points by PySCF 2.15.1, in SMD water unless another continuum is named, on B3LYP-D4's structures, which a learned potential proposed, and with B3LYP-D4's vibrations. Any CCSD(T) is Psi4 1.11's DLPNO, with MP2's correction to the basis limit and ωB97M-V's solvation. The separate reactants are the cluster alone, and the etchant with its waters, each at 1 mol/L but for water, which is pure. Every method's barrier is along the path whose top is the lowest found by ωB97M-V, though it may start from a minimum beside that path, and every method's highest free energy is on that same path, which needn't be the lowest by the other methods. These calculations missed their check against measurements. ωB97M-V's barriers are 13 kJ/mol (17%) off on average for molecules in water, and order 49 of 53 clearly different pairs rightly, but its differences are about as far off as the measured ones are large. Against films' etch rates it's 27 kJ/mol (30%) off for Si, Ge and their compounds, and 44 (54%) too low for metals' oxides. It orders only 24 of 35 clear pairs of films rightly, and wrongly makes nitride faster than silica in dilute HF, and Ge slower than Si in H₂O₂.", "In our oxidations by peroxides, ωB97M-V is on average 14 kJ/mol (about 12% of the barrier) above CCSD(T) at 100 highest saddles whose O–O is over 1.7 Å, by up to 49, but on average level with it at 292 shorter ones. So a barrier with a long O–O is probably too high, and its choice between two mechanisms with unlike O–O lengths is unreliable.", "The products' complex is the lowest oxidised form that was found, which may lie further steps beyond the last saddle."], "members": [{"member": "SiF₃–SiH₃", "note": "Oxidation in several steps.", "ωB97M-V": 63.0, "PBE0-D3(BJ)": 47.7, "r²SCAN-D4": 27.5, "LC-ωPBE-D3(BJ)": 80.8, "CCSD(T)": 65.4, "ωB97M-V in C-PCM": 73.1}, {"member": "SiF₃–SiH₂SiH₃", "note": "Oxidation in several steps.", "ωB97M-V": 58.5, "PBE0-D3(BJ)": 45.1, "r²SCAN-D4": 25.2, "LC-ωPBE-D3(BJ)": 75.9, "CCSD(T)": 61.0, "ωB97M-V in C-PCM": 68.8}, {"member": "SiF₃–SiH(SiH₃)₂", "note": "Oxidation in several steps.", "ωB97M-V": 59.2, "PBE0-D3(BJ)": 45.3, "r²SCAN-D4": 27.5, "LC-ωPBE-D3(BJ)": 77.1, "ωB97M-V in C-PCM": 71.1}, {"member": "SiF₃–Si(SiH₃)₃", "note": "Oxidation in several steps.", "ωB97M-V": 55.9, "PBE0-D3(BJ)": 42.2, "r²SCAN-D4": 27.8, "LC-ωPBE-D3(BJ)": 74.5, "ωB97M-V in C-PCM": 68.1}, {"member": "SiF₃–Si(SiH₃)₂GeH₃", "note": "Oxidation in several steps.", "ωB97M-V": 58.6, "PBE0-D3(BJ)": 42.2, "r²SCAN-D4": 25.6, "LC-ωPBE-D3(BJ)": 75.8, "ωB97M-V in C-PCM": 69.1}, {"member": "SiF₃–Si(SiH₃)(GeH₃)₂", "note": "Oxidation in several steps. Its record lists a doubt.", "ωB97M-V": 65.1, "PBE0-D3(BJ)": 47.3, "r²SCAN-D4": 30.0, "LC-ωPBE-D3(BJ)": 85.3, "ωB97M-V in C-PCM": 76.3}, {"member": "SiF₃–Si(GeH₃)₃", "note": "Oxidation in several steps.", "ωB97M-V": 67.7, "PBE0-D3(BJ)": 50.5, "r²SCAN-D4": 33.2, "LC-ωPBE-D3(BJ)": 87.7, "ωB97M-V in C-PCM": 74.9}, {"member": "SiF₃–Ge(SiH₃)₃", "note": "Oxidation in several steps.", "ωB97M-V": 56.6, "PBE0-D3(BJ)": 44.0, "r²SCAN-D4": 28.1, "LC-ωPBE-D3(BJ)": 74.1, "ωB97M-V in C-PCM": 67.2}, {"member": "SiF₃–Ge(GeH₃)₃", "note": "Oxidation in several steps.", "ωB97M-V": 67.8, "PBE0-D3(BJ)": 48.8, "r²SCAN-D4": 28.4, "LC-ωPBE-D3(BJ)": 87.1, "ωB97M-V in C-PCM": 73.3}], "agreement": {"margin": 4.0, "all methods": {"on_each_member's_sign": {"agree": 9, "disagree": 0}, "on_each_pair's_order": {"agree": 5, "disagree": 0, "too_close_to_tell": 31}}, "PBE0-D3(BJ) against ωB97M-V": {"on_each_member's_sign": {"agree": 9, "disagree": 0}, "on_each_pair's_order": {"agree": 12, "disagree": 0, "too_close_to_tell": 24}, "mean_difference": -15.5, "mean_absolute_difference_as_percent_of_the_mean_size": 25.2, "mean_absolute_difference_in_changes_between_members_as_percent_of_their_mean_size": 49.0}, "r²SCAN-D4 against ωB97M-V": {"on_each_member's_sign": {"agree": 9, "disagree": 0}, "on_each_pair's_order": {"agree": 8, "disagree": 0, "too_close_to_tell": 28}, "mean_difference": -33.2, "mean_absolute_difference_as_percent_of_the_mean_size": 54.1, "mean_absolute_difference_in_changes_between_members_as_percent_of_their_mean_size": 75.6}, "LC-ωPBE-D3(BJ) against ωB97M-V": {"on_each_member's_sign": {"agree": 9, "disagree": 0}, "on_each_pair's_order": {"agree": 21, "disagree": 0, "too_close_to_tell": 15}, "mean_difference": 18.4, "mean_absolute_difference_as_percent_of_the_mean_size": 30.0, "mean_absolute_difference_in_changes_between_members_as_percent_of_their_mean_size": 24.6}, "ωB97M-V in C-PCM against ωB97M-V": {"on_each_member's_sign": {"agree": 9, "disagree": 0}, "on_each_pair's_order": {"agree": 16, "disagree": 0, "too_close_to_tell": 20}, "mean_difference": 9.94, "mean_absolute_difference_as_percent_of_the_mean_size": 16.2, "mean_absolute_difference_in_changes_between_members_as_percent_of_their_mean_size": 44.1}, "CCSD(T) against ωB97M-V": {"on_each_member's_sign": {"agree": 2, "disagree": 0}, "on_each_pair's_order": {"agree": 1, "disagree": 0}, "mean_difference": 2.45, "mean_absolute_difference_as_percent_of_the_mean_size": 4.0, "mean_absolute_difference_in_changes_between_members_as_percent_of_their_mean_size": 2.2}}}, {"quantity": "the path's highest free energy above the separate reactants at 25 °C, in kJ/mol", "methods_and_checks": ["Each cluster is a free molecule, whose name gives the bond that breaks after a dash, or as atoms 1 and 2 of its SMILES, and one step's rate isn't a film's etch rate. The functionals' values are def2-TZVPD single points by PySCF 2.15.1, in SMD water unless another continuum is named, on B3LYP-D4's structures, which a learned potential proposed, and with B3LYP-D4's vibrations. Any CCSD(T) is Psi4 1.11's DLPNO, with MP2's correction to the basis limit and ωB97M-V's solvation. The separate reactants are the cluster alone, and the etchant with its waters, each at 1 mol/L but for water, which is pure. Every method's barrier is along the path whose top is the lowest found by ωB97M-V, though it may start from a minimum beside that path, and every method's highest free energy is on that same path, which needn't be the lowest by the other methods. These calculations missed their check against measurements. ωB97M-V's barriers are 13 kJ/mol (17%) off on average for molecules in water, and order 49 of 53 clearly different pairs rightly, but its differences are about as far off as the measured ones are large. Against films' etch rates it's 27 kJ/mol (30%) off for Si, Ge and their compounds, and 44 (54%) too low for metals' oxides. It orders only 24 of 35 clear pairs of films rightly, and wrongly makes nitride faster than silica in dilute HF, and Ge slower than Si in H₂O₂.", "In our oxidations by peroxides, ωB97M-V is on average 14 kJ/mol (about 12% of the barrier) above CCSD(T) at 100 highest saddles whose O–O is over 1.7 Å, by up to 49, but on average level with it at 292 shorter ones. So a barrier with a long O–O is probably too high, and its choice between two mechanisms with unlike O–O lengths is unreliable.", "The products' complex is the lowest oxidised form that was found, which may lie further steps beyond the last saddle."], "members": [{"member": "SiF₃–SiH₃", "ωB97M-V": 63.0, "PBE0-D3(BJ)": 47.7, "r²SCAN-D4": 27.5, "LC-ωPBE-D3(BJ)": 80.8, "CCSD(T)": 65.4, "ωB97M-V in C-PCM": 73.1}, {"member": "SiF₃–SiH₂SiH₃", "ωB97M-V": 58.5, "PBE0-D3(BJ)": 45.1, "r²SCAN-D4": 25.2, "LC-ωPBE-D3(BJ)": 75.9, "CCSD(T)": 61.0, "ωB97M-V in C-PCM": 68.8}, {"member": "SiF₃–SiH(SiH₃)₂", "ωB97M-V": 59.2, "PBE0-D3(BJ)": 45.3, "r²SCAN-D4": 27.5, "LC-ωPBE-D3(BJ)": 77.1, "ωB97M-V in C-PCM": 71.1}, {"member": "SiF₃–Si(SiH₃)₃", "ωB97M-V": 55.9, "PBE0-D3(BJ)": 42.2, "r²SCAN-D4": 27.8, "LC-ωPBE-D3(BJ)": 74.5, "ωB97M-V in C-PCM": 68.1}, {"member": "SiF₃–Si(SiH₃)₂GeH₃", "ωB97M-V": 58.6, "PBE0-D3(BJ)": 42.2, "r²SCAN-D4": 25.6, "LC-ωPBE-D3(BJ)": 75.8, "ωB97M-V in C-PCM": 69.1}, {"member": "SiF₃–Si(SiH₃)(GeH₃)₂", "ωB97M-V": 65.1, "PBE0-D3(BJ)": 47.3, "r²SCAN-D4": 30.0, "LC-ωPBE-D3(BJ)": 85.3, "ωB97M-V in C-PCM": 76.3}, {"member": "SiF₃–Si(GeH₃)₃", "ωB97M-V": 67.7, "PBE0-D3(BJ)": 50.5, "r²SCAN-D4": 33.2, "LC-ωPBE-D3(BJ)": 87.7, "ωB97M-V in C-PCM": 74.9}, {"member": "SiF₃–Ge(SiH₃)₃", "ωB97M-V": 56.6, "PBE0-D3(BJ)": 44.0, "r²SCAN-D4": 28.1, "LC-ωPBE-D3(BJ)": 74.1, "ωB97M-V in C-PCM": 67.2}, {"member": "SiF₃–Ge(GeH₃)₃", "ωB97M-V": 67.8, "PBE0-D3(BJ)": 48.8, "r²SCAN-D4": 28.4, "LC-ωPBE-D3(BJ)": 87.1, "ωB97M-V in C-PCM": 73.3}], "agreement": {"margin": 4.0, "all methods": {"on_each_member's_sign": {"agree": 9, "disagree": 0}, "on_each_pair's_order": {"agree": 5, "disagree": 0, "too_close_to_tell": 31}}, "PBE0-D3(BJ) against ωB97M-V": {"on_each_member's_sign": {"agree": 9, "disagree": 0}, "on_each_pair's_order": {"agree": 12, "disagree": 0, "too_close_to_tell": 24}, "mean_difference": -15.5, "mean_absolute_difference_as_percent_of_the_mean_size": 25.2, "mean_absolute_difference_in_changes_between_members_as_percent_of_their_mean_size": 49.0}, "r²SCAN-D4 against ωB97M-V": {"on_each_member's_sign": {"agree": 9, "disagree": 0}, "on_each_pair's_order": {"agree": 8, "disagree": 0, "too_close_to_tell": 28}, "mean_difference": -33.2, "mean_absolute_difference_as_percent_of_the_mean_size": 54.1, "mean_absolute_difference_in_changes_between_members_as_percent_of_their_mean_size": 75.6}, "LC-ωPBE-D3(BJ) against ωB97M-V": {"on_each_member's_sign": {"agree": 9, "disagree": 0}, "on_each_pair's_order": {"agree": 21, "disagree": 0, "too_close_to_tell": 15}, "mean_difference": 18.4, "mean_absolute_difference_as_percent_of_the_mean_size": 30.0, "mean_absolute_difference_in_changes_between_members_as_percent_of_their_mean_size": 24.6}, "ωB97M-V in C-PCM against ωB97M-V": {"on_each_member's_sign": {"agree": 9, "disagree": 0}, "on_each_pair's_order": {"agree": 16, "disagree": 0, "too_close_to_tell": 20}, "mean_difference": 9.94, "mean_absolute_difference_as_percent_of_the_mean_size": 16.2, "mean_absolute_difference_in_changes_between_members_as_percent_of_their_mean_size": 44.1}, "CCSD(T) against ωB97M-V": {"on_each_member's_sign": {"agree": 2, "disagree": 0}, "on_each_pair's_order": {"agree": 1, "disagree": 0}, "mean_difference": 2.45, "mean_absolute_difference_as_percent_of_the_mean_size": 4.0, "mean_absolute_difference_in_changes_between_members_as_percent_of_their_mean_size": 2.2}}}, {"quantity": "the free energy of the whole reaction with the neutral reagent, between separate molecules with no explicit water at 25 °C, in kJ/mol", "methods_and_checks": ["Each cluster is a free molecule, whose name gives the bond that breaks after a dash, or as atoms 1 and 2 of its SMILES, and one step's rate isn't a film's etch rate. The functionals' values are def2-TZVPD single points by PySCF 2.15.1, in SMD water unless another continuum is named, on B3LYP-D4's structures, which a learned potential proposed, and with B3LYP-D4's vibrations. Any CCSD(T) is Psi4 1.11's DLPNO, with MP2's correction to the basis limit and ωB97M-V's solvation. The separate reactants are the cluster alone, and the etchant with its waters, each at 1 mol/L but for water, which is pure.", "Against eight measured equilibria, ωB97M-V's net reactions are 28 kJ/mol (109%) too favourable for the four in which HF replaces a borate's OH, and 6 (47%) off on average for the rest."], "members": [{"member": "SiF₃–SiH₃", "ωB97M-V": -533.8, "PBE0-D3(BJ)": -510.5, "r²SCAN-D4": -526.3, "LC-ωPBE-D3(BJ)": -523.2, "CCSD(T)": -548.0, "ωB97M-V in C-PCM": -536.7}, {"member": "SiF₃–SiH₂SiH₃", "ωB97M-V": -524.6, "PBE0-D3(BJ)": -501.7, "r²SCAN-D4": -517.0, "LC-ωPBE-D3(BJ)": -514.8, "CCSD(T)": -538.4, "ωB97M-V in C-PCM": -527.4}, {"member": "SiF₃–SiH(SiH₃)₂", "ωB97M-V": -509.9, "PBE0-D3(BJ)": -487.4, "r²SCAN-D4": -502.1, "LC-ωPBE-D3(BJ)": -500.4, "CCSD(T)": -523.6, "ωB97M-V in C-PCM": -512.6}, {"member": "SiF₃–Si(SiH₃)₃", "ωB97M-V": -496.9, "PBE0-D3(BJ)": -474.6, "r²SCAN-D4": -489.0, "LC-ωPBE-D3(BJ)": -487.5, "CCSD(T)": -510.1, "ωB97M-V in C-PCM": -499.6}, {"member": "SiF₃–Si(SiH₃)₂GeH₃", "ωB97M-V": -497.8, "PBE0-D3(BJ)": -475.1, "r²SCAN-D4": -489.8, "LC-ωPBE-D3(BJ)": -488.2, "CCSD(T)": -511.3, "ωB97M-V in C-PCM": -501.1}, {"member": "SiF₃–Si(SiH₃)(GeH₃)₂", "ωB97M-V": -499.6, "PBE0-D3(BJ)": -476.7, "r²SCAN-D4": -491.9, "LC-ωPBE-D3(BJ)": -489.9, "CCSD(T)": -513.4, "ωB97M-V in C-PCM": -503.7}, {"member": "SiF₃–Si(GeH₃)₃", "ωB97M-V": -499.3, "PBE0-D3(BJ)": -476.2, "r²SCAN-D4": -491.7, "LC-ωPBE-D3(BJ)": -489.6, "CCSD(T)": -513.3, "ωB97M-V in C-PCM": -504.1}, {"member": "SiF₃–Ge(SiH₃)₃", "ωB97M-V": -441.8, "PBE0-D3(BJ)": -423.2, "r²SCAN-D4": -435.9, "LC-ωPBE-D3(BJ)": -434.2, "CCSD(T)": -451.2, "ωB97M-V in C-PCM": -442.0}, {"member": "SiF₃–Ge(GeH₃)₃", "ωB97M-V": -448.4, "PBE0-D3(BJ)": -429.7, "r²SCAN-D4": -443.6, "LC-ωPBE-D3(BJ)": -440.9, "ωB97M-V in C-PCM": -447.9}], "agreement": {"margin": 4.0, "all methods": {"on_each_member's_sign": {"agree": 9, "disagree": 0}, "on_each_pair's_order": {"agree": 30, "disagree": 0, "too_close_to_tell": 6}}, "PBE0-D3(BJ) against ωB97M-V": {"on_each_member's_sign": {"agree": 9, "disagree": 0}, "on_each_pair's_order": {"agree": 30, "disagree": 0, "too_close_to_tell": 6}, "mean_difference": 21.9, "mean_absolute_difference_as_percent_of_the_mean_size": 4.4, "mean_absolute_difference_in_changes_between_members_as_percent_of_their_mean_size": 5.4}, "r²SCAN-D4 against ωB97M-V": {"on_each_member's_sign": {"agree": 9, "disagree": 0}, "on_each_pair's_order": {"agree": 30, "disagree": 0, "too_close_to_tell": 6}, "mean_difference": 7.2, "mean_absolute_difference_as_percent_of_the_mean_size": 1.5, "mean_absolute_difference_in_changes_between_members_as_percent_of_their_mean_size": 3.1}, "LC-ωPBE-D3(BJ) against ωB97M-V": {"on_each_member's_sign": {"agree": 9, "disagree": 0}, "on_each_pair's_order": {"agree": 30, "disagree": 0, "too_close_to_tell": 6}, "mean_difference": 9.27, "mean_absolute_difference_as_percent_of_the_mean_size": 1.9, "mean_absolute_difference_in_changes_between_members_as_percent_of_their_mean_size": 3.2}, "ωB97M-V in C-PCM against ωB97M-V": {"on_each_member's_sign": {"agree": 9, "disagree": 0}, "on_each_pair's_order": {"agree": 30, "disagree": 0, "too_close_to_tell": 6}, "mean_difference": -2.56, "mean_absolute_difference_as_percent_of_the_mean_size": 0.5, "mean_absolute_difference_in_changes_between_members_as_percent_of_their_mean_size": 5.5}, "CCSD(T) against ωB97M-V": {"on_each_member's_sign": {"agree": 8, "disagree": 0}, "on_each_pair's_order": {"agree": 22, "disagree": 0, "too_close_to_tell": 6}, "mean_difference": -13.2, "mean_absolute_difference_as_percent_of_the_mean_size": 2.6, "mean_absolute_difference_in_changes_between_members_as_percent_of_their_mean_size": 4.7}}}]}